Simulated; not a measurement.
{"formula": "Bi2ZnMnO6", "space_group": "R3", "property": "lattice thermal conductivity", "of": {"temperature_K": 600}, "method": {"name": "the phonons' Boltzmann equation with three-phonon, four-phonon and isotope scattering but none by spins, and wave-like tunnelling between branches, on forces from r²SCAN+U", "program": "The DFT code, phono3py 4.13 and FourPhonon 1.3, with our own scripts for the force constants", "known_error": "In our tests near 300 K, some in PBEsol, crystals that were too anharmonic for this method or had imaginary modes came out at 0.3 to 4 times the measured value."}, "notes": ["The crystal is taken as perfectly ordered, and any mixing of its elements on one kind of site, as in a solid solution, would usually lower the conductivity, and greatly if their masses differ widely.", "An element's sites are numbered in the order in which the structure lists them.", "Wavevectors q are in the reciprocal axes of the conventional cell.", "The vibrations are calculated without spin–orbit coupling, which can shift them with such heavy atoms.", "The remaining notes are on the crystal's structure and ground state.", "In our tests on oxides, the gap in r²SCAN with a U missed measured ones by 0.5 eV on average, and was about as often too wide as too narrow.", "r²SCAN+U can choose the wrong magnetic order, or give one to a crystal that really has none."], "caution": "Some of these results are doubtful; see the notes after them.", "structure": {"cell": {"a": 5.54, "c": 13.658}, "sites": [["Bi", "3a", 0, 0, 0], ["Bi", "3a", 0, 0, 0.4968], ["Zn", "3a", 0, 0, 0.2281], ["Mn", "3a", 0, 0, 0.7156], ["O", "9b", 0.1033, 0.3334, 0.7862], ["O", "9b", 0.1132, 0.7466, 0.2917]], "relaxed_in": "r²SCAN+U (U = 1.7 eV on Mn)", "starting_structure": "a calculated one from the Alexandria database"}, "values": {"conductivity_W_per_m_K": null}, "ground_state": {"method": "r²SCAN+U", "program": "dft", "energy_above_hull_meV_per_atom": 27, "magnetic_order": "antiferromagnetic"}, "notes_on_the_results": {"notes": ["The conductivity isn't settled, since at 600 K the calculated widths of its phonons are on average 9.5% of their frequencies, and we trust this perturbation theory only up to 8%. The fitted force constants give no imaginary phonon.", "The solution itself came to 1.77 W/(m K), as a mean over directions. That and the figures below may be far off, and count as no values. In our tests, crystals that were too anharmonic mostly came out at 0.4 to 0.9 times their measured conductivities, but CuI at 4 times. The force constants were fitted to the forces in 70 randomly displaced supercells, with Born charges found by perturbation theory with PBEsol+U, on the crystal as relaxed in that, with a U of 3.9 eV on Mn.", "By direction, the solution came to 1.78 W/(m K) in the plane of a and b, and 1.73 along c.", "The forces are those of the antiferromagnetic state that was calculated, at 0 K. Its spins then have less symmetry than the crystal, so the fit averages the force constants over their domains, and misses the harmonic forces by 0.9%. Heat that the spins carry is left out, and so is their scattering of phonons. That scattering would lower the lattice's part, above all where the spins are disordered. In our test at 300 K, MnF₂, MnO and MnTe, and NiO and Fe₂O₃ with a U, came out at 0.7 to 1.4 times their measured conductivities, but Cr₂O₃ at 3.4 times.", "The heat capacity is 3.24 MJ/(m³ K). In displacements as large as classical thermal motion's, the cubic forces are 21% of the harmonic ones. The strongest bonds set that figure, which says little of a loosely held atom. Over all the modes, most of which carry little heat, the phonons' widths are on average 9.5% of their frequencies. Four-phonon collisions make 19% of the scattering of those that carry the heat.", "Half of the heat is carried by phonons below 42 cm⁻¹, and nine tenths below 160, in a spectrum that reaches 658. Half is carried by free paths of over 15 nm, in modes that hold 0.32% of the heat capacity. Half is carried by phonons that are faster than 2.4 km/s, and half by those that live longer than 6.0 ps. These medians follow whichever modes still carry the heat, so more scattering can raise them.", "By frequency, in steps of 50 cm⁻¹ from zero, the shares of the heat are 64, 23, 2, 2, 2, 1 and 1%, with 5% above 350. By branch, counted from the lowest at each wavevector, the first 6 carry 21, 28, 34, 1, 1 and 3%, and the other 24 together 11%.", "These are the 8 modes with the largest shares of the heat on this mesh of 1,215 wavevectors, each with its number of equivalent wavevectors, its frequency, speed and lifetime, and their joint share: branch 3 at q = (0, 0, 1/5), ×2, 23 cm⁻¹, 4.7 km/s, 51 ps, 7.3%; branch 3 at q = (1/9, 0, 0), ×6, 38 cm⁻¹, 4.7 km/s, 8.8 ps, 6.4%; branch 3 at q = (0, 1/9, 1/5), ×6, 42 cm⁻¹, 4.5 km/s, 7.5 ps, 3.9%; branch 2 at q = (1/9, 0, 0), ×6, 19 cm⁻¹, 2.5 km/s, 18 ps, 3.9%; branch 3 at q = (1/9, 0, 1/5), ×6, 44 cm⁻¹, 4.5 km/s, 7.1 ps, 3.8%; branch 2 at q = (0, 1/9, 1/5), ×6, 25 cm⁻¹, 2.5 km/s, 21 ps, 3.5%; branch 2 at q = (1/9, 0, 1/5), ×6, 23 cm⁻¹, 2.5 km/s, 16 ps, 2.7%; branch 1 at q = (1/9, 0, 0), ×6, 17 cm⁻¹, 2.4 km/s, 14 ps, 2.6%. The modes nearest Γ also stand for the longer waves that the mesh misses, so their shares, and those of the lowest frequencies, depend on the mesh. The four-phonon rates are sampled at random, so the lifetime and share of a mode that is scattered mostly that way can be far off.", "It would be 14% higher without four-phonon scattering, the same with one isotope of each element, and the same by relaxation times, which treat every collision as resisting the flow. Tunnelling between modes gives 41% of it, or 0.72 W/(m K), which is left out of the shares of the heat above. Our own correction for the longest sound waves, which phono3py's mesh samples poorly, gives 9% of the conductivity. In grains of 100 nm, whose walls scatter every phonon, it is 1.54 W/(m K), or 87% as much. That includes 0.72 W/(m K) of tunnelling, which was calculated again with the walls' scattering added to the modes' widths. Of the heat in those grains, tunnelling aside, half is carried below 45 cm⁻¹ and nine tenths below 216, and the lowest three branches carry 78%. With tunnelling, the conductivity within such a grain is 1.60 W/(m K) along a, 1.60 along b and 1.42 along c. Tunnelling isn't calculated again for the mean values without four-phonon scattering and with one isotope of each element, but is held at 0.72 W/(m K).", "By the fitted force constants, the lowest optical mode at Γ is 86 cm⁻¹, moving the atoms mostly perpendicular to c, with 87% of its kinetic energy on Bi (53% on Bi2 and 34% on Bi1); and the lowest mode of the waves that double the cell, at q = (1/2, 0, 1/2), is 53 cm⁻¹, moving the atoms mostly perpendicular to c, with 72% of its kinetic energy on Bi (64% on Bi2) and 15% on O. A mode can be low because its atoms are heavy, so these shares needn't show which atom is held most loosely.", "At 600 K its phonons are strongly damped. Heat then also shifts their frequencies, which is left out, and can change the value by a third or more.", "A separate calculation of its harmonic spectrum, by frozen waves, found no imaginary mode at its own wavevectors."]}, "run_times": {"this_property": ["Drawing of randomly displaced supercells: 2 s on 4 vCPUs (AMD EPYC).", "r²SCAN+U single point, 74 runs (spin-polarised): from 15 s (60 atoms, 2×2×2 k-mesh) to 68 s (100 atoms, 12 k-points) on 16 vCPUs (AMD EPYC), summing to 47 min.", "PBEsol+U single point (20 atoms, 32 k-points, spin-polarised): 19 s on 4 vCPUs (AMD EPYC).", "PBEsol+U single point (20 atoms, 168 k-points, spin-polarised): 24 s on 16 vCPUs (AMD EPYC).", "PBEsol+U relaxation (20 atoms, 32 k-points, spin-polarised, 6 steps): 16 s on 16 vCPUs (AMD EPYC).", "PBEsol+U single point with band energies, 2 runs (20 atoms, 168 k-points, spin-polarised): 25 s (bands at 14 k-points) and 42 s (bands at 134 k-points) on 16 vCPUs (AMD EPYC).", "PBEsol+U DFPT permittivity and Born charges with their ground state (20 atoms, 108 k-points, further k-points of its own for the field's response, spin-polarised): 2.2 min on 16 vCPUs (AMD EPYC).", "phono3py and FourPhonon, phonon Boltzmann transport with three-phonon scattering and randomly sampled four-phonon processes, after a fit of force constants to given forces (10 atoms, 1,215 three-phonon q-points): 6.2 min on 16 vCPUs (AMD EPYC).", "Together these used 15 vCPU-hours."]}}